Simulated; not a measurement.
{"formula": "YRu2IrB", "space_group": "P4/mmm", "property": "electric field gradients and quadrupole couplings", "method": {"name": "r²SCAN", "program": "dft", "known_error": "These runs use's own PAW data, which differ from the ground state's."}, "notes": ["The gradients are for atoms at rest. Vzz is the tensor's principal value of largest size. A coupling is the size of eQVzz/h, for the isotope's tabulated quadrupole moment Q (Stone, IAEA, INDC(NDS)-0833, 2021).", "Spin–orbit coupling is left out, which can move the gradients at and beside Ir. In our tests it moved some heavy elements' by next to nothing, and Bi's in Bi₂Se₃ by over half."], "caution": "Some of these results are doubtful; see the notes after them.", "values": {"sites": {"Y": {"Vzz_1e21_V_per_m2": 1.48, "asymmetry": 0.0}, "Ru": {"Vzz_1e21_V_per_m2": -9.54, "asymmetry": 0.08, "isotope": "101Ru", "quadrupole_coupling_size_MHz": 106, "highest_NQR_line_MHz": 31.8}, "Ir": {"Vzz_1e21_V_per_m2": -24.5, "asymmetry": 0.0, "Vzz_axis": "along c (towards a neighbouring B)", "isotope": "191Ir", "quadrupole_coupling_size_MHz": 483, "highest_NQR_line_MHz": 242}, "B": {"Vzz_1e21_V_per_m2": -0.13, "asymmetry": 0.0, "isotope": "11B", "quadrupole_coupling_size_MHz": 0.129, "highest_NQR_line_MHz": 0.064}}}, "structure": {"cell": {"a": 4.194, "c": 4.155}, "sites": [["Y", "1a", 0, 0, 0], ["Ru", "2e", 0, 0.5, 0.5], ["Ir", "1c", 0.5, 0.5, 0], ["B", "1d", 0.5, 0.5, 0.5]], "relaxed_in": "r²SCAN", "starting_structure": "a calculated one from the Alexandria database"}, "ground_state": {"method": "r²SCAN", "program": "dft", "energy_above_hull_meV_per_atom": 79, "magnetic_order": "none"}, "notes_on_the_results": {"notes": ["By Löwdin's projections in the DFT code, Ir's d orbitals hold 7.88 electrons, and dxy + dx²−y² − (dxz + dyz)/2 − dz² is +0.35, with z along the axis of Vzz. These counts move charge from anions to cations, so they compare only between sites with like neighbours, and to about 0.03 electron. A positive imbalance makes Vzz more positive, but uneven p orbitals, which aren't counted, often outweigh it.", "The gradient at Ir is less sure than the known error says.", "At Y, Ru and B, a coarser mesh of k-points may change the gradient by up to a quarter, or by 0.04 × 10²¹ V/m² where it is small."]}, "run_times": {"this_property": ["r²SCAN single point with electric field gradients (5 atoms, 5,200 k-points): 1.9 min on 4 vCPUs (Intel Xeon).", "r²SCAN single point with electric field gradients on a coarser k-mesh as a check (5 atoms, 2,420 k-points): 47 s on 4 vCPUs (Intel Xeon).", "r²SCAN single point (5 atoms, 1,152 k-points): 23 s on 4 vCPUs (Intel Xeon).", "Together these used 12 vCPU-minutes."]}}